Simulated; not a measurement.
{"layers_of": "Cl", "formula": "Cl", "series": "Only the coverage changes.", "face": "Rh(211)", "about": "Part of a network of reactions for the thermal atomic layer deposition of Rh on itself. The slab was cut from the crystal at rev-vdW-DF2's lattice (a = 3.811 Å), and is 8.4 Å thick, with its lowest 50% of atoms held. It has (111) terraces three atoms wide, between (100) steps. In rev-vdW-DF2's tests of this slab with Cl, CO and an adatom, a finer k-mesh than the energies' moved an energy of adsorption by up to 0.02 eV (1.3%), a wider cell (where the site was the same) by 0.006 eV (0.4%), and more held layers by 0.03 eV (1.7%), where the percentages are of those energies' mean size. The clean slab has no moment in rev-vdW-DF2, but r²SCAN+rVV10 has a magnetic state that is 2 meV an atom lower, which isn't used.", "method": "Plane-wave PAW DFT in our DFT code. rev-vdW-DF2 made the structures and vibrations, from starts that learned potentials proposed, and r²SCAN+rVV10, optB88-vdW and RPBE are single points on those structures. optB88-vdW is close kin to rev-vdW-DF2, so their agreement shows little. RPBE has no dispersion, so it binds large fragments too weakly, to the slab and to each other. A star marks what is adsorbed. Energies are electronic, with no zero-point energy unless they say so. PET-MAD ran with D3 dispersion. The slab is Rh72, with its lowest 36 atoms held, in a cell of 1.07 nm² by 25 Å, with a dipole correction. Its k-mesh is 2×2 shifted for structures and 3×3 for energies, which are extrapolated from a Gaussian smearing of 0.2 eV. Each energy had a search for lower electronic states. rev-vdW-DF2's also tested for a magnet, and the other methods have spin only where it found one. Each layer is the lowest that was found with every copy whole and touching the slab, and with no atom of the slab over about 1.8 Å from its site. It has to repeat with the cell, so an order that doesn't fit is missed. Copies may not come within bonding distance, of about 1.25 single bonds, except by metal, Si or B atoms, or as bare P. Nothing here tests a layer against breaking up, or against a compound of the film.", "known_errors": ["Against 9 binding energies of H, O and small molecules on Ru, Rh and Ir, derived from measurements, the mean absolute error was 0.33 eV (29% of the mean size) in rev-vdW-DF2, 0.49 (43%) in r²SCAN+rVV10, 0.33 (29%) in optB88-vdW and 0.29 (25%) in RPBE. In rev-vdW-DF2, all of them were too strong. RPBE's error is mostly that of NH₃ and two alkanes, which it binds too weakly or not at all. In rev-vdW-DF2, 7 differences between them of over 0.2 eV (0.61 on average) were 25% off, and 100% had the right sign. So rev-vdW-DF2 missed our pass mark (0.2 eV and 25%, with differences under 50% off and 85% right in sign). Trends between faces are barely tested. No measured case had a halogen, a precursor or a large ligand, or was on Mo or a compound.", "Against the 7 densest layers seen in vacuum on Ru and Rh, the mean absolute error was 0.10 of a layer (17% of the mean size) in rev-vdW-DF2, 0.14 (23%) in r²SCAN+rVV10, 0.10 (17%) in optB88-vdW and 0.08 (14%) in RPBE. Ours end where one more molecule binds by under 30 kT, partly at assumed temperatures, and Cl's and Br's were 56% and 31% too dense in rev-vdW-DF2, though slow sticking may limit the measured ones. Against 2 measured falls of binding with coverage on Ru, the mean absolute error was 0.18 eV (41% of the mean size) in rev-vdW-DF2, 0.15 (34%) in r²SCAN+rVV10, 0.18 (40%) in optB88-vdW and 0.07 (16%) in RPBE. So rev-vdW-DF2 met our pass mark (20% in the layers, and 0.2 eV and 50% in the falls). No measured case was of a large ligand, or on Mo or a compound.", "For 42 random fragments and faces, a search twice as long from another seed differed by 0.010 eV a copy on average over 216 counts (4% of their mean change with coverage), and 0.24 at worst, where no atom of the slab had moved by over 0.8 Å. Where one had, it was 0.037 eV a copy on average over 69 counts (11% of their mean change with coverage), and 0.23 at worst.", "In 54 random cases with no spin in the narrower cells, VASP's r²SCAN+rVV10 gave the changes in a copy's mean energy with coverage within 0.011 eV of this program's on average (2.4% of their mean size), and 0.05 eV at worst."], "search": "At each count the learned potential PET-MAD began 64 to 96 relaxations, of ordered and random arrangements and of changes to the lowest. Another learned potential also ranked the lowest, with short anneals. DFT relaxed up to 4 of each count, and a lower one may exist.", "reaction": "½ Cl2(g) → Cl*", "how_to_read": "A further copy's energy is the mean for those added since the row before. Structures have z from the clean slab's highest atom. Only the last listed copy vibrates, with everything else still, and it needn't be a typical one.", "clean_face_in_rev-vdW-DF2": {"sides_Å": [[10.44, 0.0], [-2.09, 10.23]], "repeats_of_its_smallest_cell": 6, "work_function_eV": 5.15, "highest_atoms_Å": "Rh 5.91 0.85 -2.24; Rh 5.91 9.37 -2.24; Rh 3.82 2.55 -2.24; Rh 8.00 7.67 -2.24; Rh -0.35 5.96 -2.24; Rh 1.74 4.26 -2.24; Rh 0.00 8.52 -1.37; Rh 2.08 6.82 -1.37; Rh 0.00 0.00 -1.37; Rh 4.17 5.11 -1.37; Rh 6.26 3.41 -1.37; Rh 8.35 1.70 -1.37; Rh 2.43 9.36 -0.72; Rh 4.51 7.66 -0.72; Rh 2.43 0.84 -0.72; Rh 6.60 5.95 -0.72; Rh 8.69 4.25 -0.72; Rh 0.34 2.55 -0.72; Rh 4.83 1.66 0.00; Rh 6.92 -0.05 0.00; Rh 2.75 3.36 0.00; Rh 6.92 8.48 0.00; Rh -1.43 6.77 0.00; Rh 0.66 5.07 0.00"}, "layers": [{"copies": 1, "per_nm²": 0.9, "each_further_copy_eV": {"rev-vdW-DF2": -2.46, "r²SCAN+rVV10": -2.74, "optB88-vdW": -2.47, "RPBE": -2.11, "range": "0.63 eV, 26% of their mean size (0.28 eV without RPBE)", "signs": "agree"}, "in_rev-vdW-DF2": {"copies_by_their_bonds": {"Cl to 2 Rh": 1}, "bonds_to_the_slab_Å": {"Cl–Rh": "2.35"}, "mean_bader_charge_e": -0.39, "work_function_eV": 5.37, "largest_move_of_a_slab_atom_Å": 0.06, "the_last_copy's_wavenumbers_cm-1": "52 169 263", "structure_Å": "Cl 8.12 7.81 1.94"}}, {"copies": 4, "per_nm²": 3.7, "each_further_copy_eV": {"rev-vdW-DF2": -2.27, "r²SCAN+rVV10": -2.54, "optB88-vdW": -2.27, "RPBE": -1.83, "range": "0.71 eV, 32% of their mean size (0.27 eV without RPBE)", "signs": "agree"}, "mean_of_all_copies_eV": {"rev-vdW-DF2": -2.32, "r²SCAN+rVV10": -2.59, "optB88-vdW": -2.32, "RPBE": -1.9}, "in_rev-vdW-DF2": {"copies_by_their_bonds": {"Cl to 2 Rh": 3, "Cl to 3 Rh": 1}, "bonds_to_the_slab_Å": {"Cl–Rh": "2.33 to 2.65"}, "to_the_nearest_other_copy_Å": "3.53 to 4.77", "mean_bader_charge_e": -0.37, "work_function_eV": 5.69, "largest_move_of_a_slab_atom_Å": 0.16, "the_last_copy_is_bonded": "Cl to 2 Rh", "the_last_copy's_wavenumbers_cm-1": "73 168 260", "structure_Å": "Cl 3.98 11.28 1.93; Cl 1.89 4.42 1.94; Cl 7.64 5.03 1.29; Cl 8.49 8.42 1.77"}}, {"copies": 6, "per_nm²": 5.6, "each_further_copy_eV": {"rev-vdW-DF2": -1.94, "r²SCAN+rVV10": -2.21, "optB88-vdW": -1.94, "RPBE": -1.34, "range": "0.87 eV, 47% of their mean size (0.27 eV without RPBE)", "signs": "agree"}, "mean_of_all_copies_eV": {"rev-vdW-DF2": -2.19, "r²SCAN+rVV10": -2.46, "optB88-vdW": -2.19, "RPBE": -1.72}, "in_rev-vdW-DF2": {"copies_by_their_bonds": {"Cl to 3 Rh": 3, "Cl to 2 Rh": 3}, "bonds_to_the_slab_Å": {"Cl–Rh": "2.33 to 2.66"}, "to_the_nearest_other_copy_Å": "3.51", "mean_bader_charge_e": -0.36, "work_function_eV": 5.68, "largest_move_of_a_slab_atom_Å": 0.17, "the_last_copy_is_bonded": "Cl to 2 Rh", "the_last_copy's_wavenumbers_cm-1": "80 170 263", "structure_Å": "Cl 11.81 1.61 1.29; Cl 3.46 8.43 1.29; Cl 7.64 5.02 1.29; Cl 8.48 8.39 1.80; Cl 2.22 4.98 1.80; Cl 6.40 1.57 1.80"}}, {"copies": 8, "per_nm²": 7.5, "each_further_copy_eV": {"rev-vdW-DF2": -1.59, "r²SCAN+rVV10": -1.9, "optB88-vdW": -1.56, "RPBE": -0.87, "range": "1.03 eV, 70% of their mean size (0.34 eV without RPBE)", "signs": "agree"}, "mean_of_all_copies_eV": {"rev-vdW-DF2": -2.04, "r²SCAN+rVV10": -2.32, "optB88-vdW": -2.04, "RPBE": -1.51}, "in_rev-vdW-DF2": {"copies_by_their_bonds": {"Cl to 3 Rh": 4, "Cl to 2 Rh": 4}, "bonds_to_the_slab_Å": {"Cl–Rh": "2.36 to 2.54"}, "to_the_nearest_other_copy_Å": "3.51 to 3.57", "mean_bader_charge_e": -0.36, "work_function_eV": 5.64, "largest_move_of_a_slab_atom_Å": 0.15, "the_last_copy_is_bonded": "Cl to 2 Rh", "the_last_copy's_wavenumbers_cm-1": "82 169 245", "structure_Å": "Cl 5.61 6.87 1.31; Cl 9.23 4.91 1.66; Cl 4.56 3.46 1.66; Cl -1.71 8.57 1.66; Cl 1.44 1.75 1.31; Cl 8.31 1.58 1.05; Cl 2.97 10.02 1.66; Cl 2.05 6.69 1.05"}}, {"copies": 10, "per_nm²": 9.4, "each_further_copy_eV": {"rev-vdW-DF2": -0.88, "r²SCAN+rVV10": -1.04, "optB88-vdW": -0.86, "RPBE": -0.2, "range": "0.84 eV, 113% of their mean size (0.18 eV without RPBE)", "signs": "agree"}, "mean_of_all_copies_eV": {"rev-vdW-DF2": -1.81, "r²SCAN+rVV10": -2.06, "optB88-vdW": -1.8, "RPBE": -1.25}, "in_rev-vdW-DF2": {"copies_by_their_bonds": {"Cl to 2 Rh": 8, "Cl to 3 Rh": 2}, "bonds_to_the_slab_Å": {"Cl–Rh": "2.31 to 2.73"}, "to_the_nearest_other_copy_Å": "3.10 to 3.30", "mean_bader_charge_e": -0.34, "work_function_eV": 5.9, "largest_move_of_a_slab_atom_Å": 0.26, "the_last_copy_is_bonded": "Cl to 3 Rh", "the_last_copy's_wavenumbers_cm-1": "144 159 249", "structure_Å": "Cl 4.24 3.00 1.99; Cl 5.27 7.34 1.50; Cl 8.43 8.53 1.80; Cl 8.54 1.42 0.98; Cl 2.53 5.56 1.38; Cl 0.98 8.51 0.85; Cl 5.62 0.18 2.01; Cl 1.33 1.60 1.30; Cl -0.70 5.44 2.02; Cl 6.89 4.16 0.86"}}, {"copies": 12, "per_nm²": 11.2, "mean_of_all_copies_eV": {"rev-vdW-DF2": -1.58, "r²SCAN+rVV10": -1.81, "optB88-vdW": -1.58, "RPBE": -1.01}, "in_rev-vdW-DF2": {"copies_by_their_bonds": {"Cl to 2 Rh": 8, "Cl to 3 Rh": 3, "Cl to 1 Rh": 1}, "bonds_to_the_slab_Å": {"Cl–Rh": "2.29 to 2.62"}, "to_the_nearest_other_copy_Å": "2.93 to 3.26", "mean_bader_charge_e": -0.32, "work_function_eV": 6.29, "largest_move_of_a_slab_atom_Å": 1.36, "the_last_copy_is_bonded": "Cl to 2 Rh", "the_last_copy's_wavenumbers_cm-1": "141 218 224", "structure_Å": "Cl 7.17 3.18 0.84; Cl 3.45 9.15 1.61; Cl 3.91 1.58 2.27; Cl 6.34 10.30 1.80; Cl 4.10 4.19 0.67; Cl 0.24 1.94 1.61; Cl 2.09 4.17 3.23; Cl -0.81 5.21 1.96; Cl 5.64 6.75 1.30; Cl 0.37 9.41 0.78; Cl 2.06 6.56 0.96; Cl 8.48 8.11 1.98"}}, {"copies": 13, "per_nm²": 12.2, "mean_of_all_copies_eV": {"rev-vdW-DF2": -1.47, "r²SCAN+rVV10": -1.69, "optB88-vdW": -1.48, "RPBE": -0.92}, "in_rev-vdW-DF2": {"copies_by_their_bonds": {"Cl to 2 Rh": 5, "Cl to 3 Rh": 5, "Cl to 1 Rh": 3}, "bonds_to_the_slab_Å": {"Cl–Rh": "2.26 to 2.59"}, "to_the_nearest_other_copy_Å": "2.82 to 3.22", "mean_bader_charge_e": -0.31, "work_function_eV": 6.69, "largest_move_of_a_slab_atom_Å": 1.63, "the_last_copy_is_bonded": "Cl to 3 Rh", "the_last_copy's_wavenumbers_cm-1": "140 198 239", "structure_Å": "Cl 2.18 6.38 0.94; Cl 6.57 1.54 1.88; Cl 5.38 6.15 2.56; Cl 3.18 0.95 1.71; Cl 7.25 9.69 0.60; Cl -0.28 8.55 0.94; Cl 7.72 8.15 3.27; Cl 3.99 3.94 0.68; Cl 2.14 3.98 3.32; Cl -0.73 5.53 2.08; Cl 7.05 4.23 0.85; Cl -0.16 2.18 1.62; Cl 3.64 8.77 1.34"}}, {"copies": 14, "per_nm²": 13.1, "mean_of_all_copies_eV": {"rev-vdW-DF2": -1.36, "r²SCAN+rVV10": -1.59, "optB88-vdW": -1.39, "RPBE": -0.81}, "in_rev-vdW-DF2": {"copies_by_their_bonds": {"Cl to 2 Rh": 10, "Cl to 3 Rh": 3, "Cl to 1 Rh": 1}, "bonds_to_the_slab_Å": {"Cl–Rh": "2.26 to 2.56"}, "to_the_nearest_other_copy_Å": "2.86 to 3.22", "mean_bader_charge_e": -0.31, "work_function_eV": 6.22, "largest_move_of_a_slab_atom_Å": 1.74, "the_last_copy_is_bonded": "Cl to 2 Rh", "the_last_copy's_wavenumbers_cm-1": "197 204 292", "structure_Å": "Cl 1.40 5.01 2.41; Cl 4.05 3.67 0.78; Cl -0.24 2.39 1.67; Cl 2.34 0.78 1.69; Cl 3.38 6.43 0.35; Cl 5.36 1.48 2.53; Cl 5.24 6.09 2.58; Cl 7.40 4.07 1.37; Cl -0.21 7.46 0.64; Cl 8.30 7.13 3.19; Cl 2.27 8.68 1.72; Cl 7.80 1.17 0.66; Cl 5.55 9.21 3.03; Cl -0.42 -0.83 0.77"}}, {"copies": 16, "per_nm²": 15.0, "mean_of_all_copies_eV": {"rev-vdW-DF2": -1.1, "r²SCAN+rVV10": -1.31, "optB88-vdW": -1.13, "RPBE": -0.55}, "in_rev-vdW-DF2": {"copies_by_their_bonds": {"Cl to 2 Rh": 8, "Cl to 1 Rh": 4, "Cl to 3 Rh": 4}, "bonds_to_the_slab_Å": {"Cl–Rh": "2.24 to 2.46"}, "to_the_nearest_other_copy_Å": "2.72 to 3.12", "mean_bader_charge_e": -0.28, "work_function_eV": 6.77, "largest_move_of_a_slab_atom_Å": 1.58, "the_last_copy_is_bonded": "Cl to 2 Rh", "the_last_copy's_wavenumbers_cm-1": "142 165 342", "structure_Å": "Cl 1.74 6.11 2.97; Cl 4.13 2.81 3.25; Cl 1.26 3.18 2.00; Cl 6.04 2.37 0.71; Cl 5.44 8.30 2.00; Cl -0.22 7.48 0.71; Cl 2.20 0.25 1.73; Cl 9.32 5.01 2.80; Cl 3.06 10.12 2.80; Cl 8.90 2.65 0.71; Cl 8.31 7.93 3.25; Cl 8.00 1.00 2.98; Cl 7.99 10.11 0.89; Cl 3.81 4.99 0.89; Cl 2.64 7.77 0.71; Cl 6.37 5.36 1.73"}}], "denser_layers": "With 17 copies PET-MAD's relaxations left no such layer: two copies came within bonding distance (32 starts). DFT didn't try that count. So the last row is where the search ended, and a real layer may saturate before or after it.", "whether_the_methods_agree_on_further_copies": {"margin_eV": 0.05, "on_each_member's_sign": {"agree": 5, "disagree": 0}, "on_each_pair's_order": {"agree": 10, "disagree": 0}}, "doubts": ["Some of these results are doubtful; see the notes after them."], "notes_on_the_results": {"doubts": ["With 12, 13, 14, 16 in the cell, atoms of the slab move by up to 1.7 Å, which the listed structures don't show. So those energies include a lifting of atoms or a rebuilding of the face, which wasn't searched for itself. They can lie several eV a cell above the lowest, so no further copy's energy is listed between such a row and the next."]}, "run_times": ["a search for a fragment's layers with the learned potential PET-MAD (90 atoms): 3,252 s on 16 vCPUs (AMD EPYC).", "anneals by molecular dynamics, and relaxations with a learned potential, and not DFT, 9 runs (73 to 88 atoms): 78 to 103 s each on one shared H100.", "relaxations with a learned potential, and not DFT, 9 runs (73 to 88 atoms): 1 to 3 s each on one shared H100.", "rev-vdW-DF2 relaxation of a slab in our DFT code, 33 runs (72 to 88 atoms): 34 to 193 s each on 16 vCPUs (AMD EPYC, Intel Xeon).", "rev-vdW-DF2 single point on a slab in our DFT code, with a search for lower electronic states, 11 runs (72 to 88 atoms): 25 to 588 s each on 16 vCPUs (AMD EPYC).", "r²SCAN+rVV10 single point on a slab in our DFT code, with a search for lower electronic states, 10 runs (72 to 88 atoms): 122 to 379 s each on 16 vCPUs (AMD EPYC).", "optB88-vdW single point on a slab in our DFT code, with a search for lower electronic states, 10 runs (72 to 88 atoms): 38 to 103 s each on 16 vCPUs (AMD EPYC).", "RPBE single point on a slab in our DFT code, with a search for lower electronic states, 10 runs (72 to 88 atoms): 29 to 78 s each on 16 vCPUs (AMD EPYC).", "rev-vdW-DF2 force constants of an adsorbate by finite differences in our DFT code, 9 runs (73 to 88 atoms): 124 to 174 s each on 16 vCPUs (AMD EPYC)."]}